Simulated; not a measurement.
{"formula": "CsRb3P2O7", "space_group": "C2/m", "property": "refractive index and optical absorption", "method": {"name": "r²SCAN by independent particles, moved to HSE06's gap, without excitons, local fields, phonons or spin–orbit coupling", "program": "dft", "known_error": "In our tests on 54 crystals with direct gaps over 1.2 eV, it missed the refractive index measured below the gap by 3% on average, while Abbe numbers were about a quarter too high, and absorption near the edge was often only half the measured."}, "notes": ["The onsets share the error of HSE06's gap. In our tests on 19 crystals other than halides to which it gave over 6 eV, HSE06 missed the measured gap, mostly an edge of absorption, by 0.65 eV on average, and was usually too narrow.", "The remaining notes are on the crystal's structure and ground state.", "The gap in r²SCAN is typically 20 to 30% too narrow, by our tests."], "structure": {"cell": {"a": 10.385, "b": 6.55, "c": 7.264, "beta": 105.52}, "sites": [["Cs", "2a", 0, 0, 0], ["Rb", "2c", 0, 0, 0.5], ["Rb", "4i", 0.3255, 0, 0.2982], ["P", "4i", 0.3783, 0, 0.8004], ["O", "2b", 0, 0.5, 0], ["O", "4i", 0.2486, 0, 0.8583], ["O", "8j", 0.0995, 0.3081, 0.3063]], "relaxed_in": "r²SCAN", "starting_structure": "a calculated one from the Open Quantum Materials Database"}, "values": {"refractive_index_at_long_wavelengths": 1.58, "electronic_permittivity": 2.51, "refractive_index_at_589_nm": 1.6, "birefringence_at_long_wavelengths": 0.005, "birefringence_at_589_nm": 0.005, "abbe_number": 73, "onset_of_direct_absorption_at_1_per_μm_eV": 7.63, "onset_above_band_gap_eV": 1.38, "onset_of_direct_absorption_at_10_per_μm_eV": 8.02, "direct_absorption_at_589_nm_per_μm": 0, "efficiency_of_an_ideal_solar_cell_0.5_μm_thick_by_direct_absorption_percent": 0.0}, "ground_state": {"method": "r²SCAN", "program": "dft", "energy_above_hull_meV_per_atom": 13, "magnetic_order": "none"}, "notes_on_the_results": {"notes": ["Every transition is moved up by 1.00 eV, which makes the least direct gap 6.29 eV, as in HSE06. The band gap in HSE06 is 6.25 eV, and without phonons nothing is absorbed between the two.", "The transition across r²SCAN's least direct gap, at Γ, is forbidden or nearly so: its Kane energy 2|p|²/m is under 0.01 eV. The first transition at that point whose mean Kane energy is 1 eV or more lies 1.58 eV higher.", "Direct absorption that is under 1 per μm, but can still matter in a thick piece, begins at the least direct gap of 6.29 eV.", "Some polarisation reaches 1 per μm at 7.51 eV, and at 7.87 eV all of them do, a spread of 0.36 eV. The first polarisation lies along b and the last at 8° from a, 90° apart.", "Up to 13 eV, the mean ε₂, smoothed by 0.1 eV, has a peak of 2.6 at 10.3 eV."]}, "run_times": {"this_property": ["HSE06 single point with band energies (13 atoms, 3×3×3 k-mesh, bands at 7 k-points): 7 s on 16 vCPUs (AMD EPYC).", "r²SCAN single point with independent-particle optics (13 atoms, 72 k-points, 92 bands, k·p interpolation between the k-points): 29 s on 4 vCPUs (AMD EPYC).", "r²SCAN single point with independent-particle optics (13 atoms, 72 k-points, 1 k-point for the optics, 29 empty bands): 8 s on 4 vCPUs (AMD EPYC).", "Together these used 4.3 vCPU-minutes."]}}